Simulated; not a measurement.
{"series": "Ions by the loss of X from SiHI2X, in the gas", "what_changes": "the ligand X", "about": "These values are gathered from the members' own records, and the series may have further members that aren't given here. A pair of members is compared in the methods that have both. The methods disagree on it if two put it in opposite orders, each by more than any stated margin, and it's otherwise too close to tell if one is within that margin. Signs are counted likewise. A percentage is null where the mean size is within the margin. Agreement between methods doesn't show that they're right.", "quantities": [{"quantity": "the threshold at 0 K of dissociative attachment, with the electron on what is lost, in eV", "methods_and_checks": ["A threshold is the least energy that an electron has to bring for the parts at rest, with no barrier or resonance calculated, and a negative one means that the step gives out energy. Single points in PySCF, in a triple-zeta basis with diffuse functions (quadruple zeta for CCSD(T)), on ωB97X-D3(BJ) structures, with a shared spin–orbit shift and, unless the value is vertical, zero-point energy. A member may never have been made. Each ion has the lowest form that any start reached. Other isomers weren't searched for, and may lie lower. Thresholds of attachment aren't checked against measurements."], "members": [{"member": "e⁻ + SiHFI2 → SiHI2 + F⁻ (X = F)", "ωB97M-V": 3.0, "PBE0-D3(BJ)": 2.82, "r²SCAN-D4": 2.85, "B2GP-PLYP-D3(BJ)": 2.88, "CCSD(T)": 2.99}, {"member": "e⁻ + SiHClI2 → SiHI2 + Cl⁻ (X = Cl)", "ωB97M-V": 0.94, "PBE0-D3(BJ)": 0.84, "r²SCAN-D4": 0.76, "B2GP-PLYP-D3(BJ)": 0.88, "CCSD(T)": 0.92}, {"member": "e⁻ + SiHBrI2 → SiHI2 + Br⁻ (X = Br)", "ωB97M-V": 0.5, "PBE0-D3(BJ)": 0.41, "r²SCAN-D4": 0.32, "B2GP-PLYP-D3(BJ)": 0.46, "CCSD(T)": 0.45}], "agreement": {"margin": 0.05, "all methods": {"on_each_member's_sign": {"agree": 3, "disagree": 0}, "on_each_pair's_order": {"agree": 3, "disagree": 0}}, "PBE0-D3(BJ) against ωB97M-V": {"on_each_member's_sign": {"agree": 3, "disagree": 0}, "on_each_pair's_order": {"agree": 3, "disagree": 0}, "mean_difference": -0.123, "mean_absolute_difference_as_percent_of_the_mean_size": 8.3, "mean_absolute_difference_in_changes_between_members_as_percent_of_their_mean_size": 3.6}, "r²SCAN-D4 against ωB97M-V": {"on_each_member's_sign": {"agree": 3, "disagree": 0}, "on_each_pair's_order": {"agree": 3, "disagree": 0}, "mean_difference": -0.17, "mean_absolute_difference_as_percent_of_the_mean_size": 11.5, "mean_absolute_difference_in_changes_between_members_as_percent_of_their_mean_size": 1.2}, "B2GP-PLYP-D3(BJ) against ωB97M-V": {"on_each_member's_sign": {"agree": 3, "disagree": 0}, "on_each_pair's_order": {"agree": 3, "disagree": 0}, "mean_difference": -0.0733, "mean_absolute_difference_as_percent_of_the_mean_size": 5.0, "mean_absolute_difference_in_changes_between_members_as_percent_of_their_mean_size": 3.2}, "CCSD(T) against ωB97M-V": {"on_each_member's_sign": {"agree": 3, "disagree": 0}, "on_each_pair's_order": {"agree": 3, "disagree": 0}, "mean_difference": -0.0267, "mean_absolute_difference_as_percent_of_the_mean_size": 1.8, "mean_absolute_difference_in_changes_between_members_as_percent_of_their_mean_size": 1.6}}}, {"quantity": "the threshold at 0 K of dissociative ionisation, in eV", "methods_and_checks": ["A threshold is the least energy that an electron has to bring for the parts at rest, with no barrier or resonance calculated, and a negative one means that the step gives out energy. Single points in PySCF, in a triple-zeta basis with diffuse functions (quadruple zeta for CCSD(T)), on ωB97X-D3(BJ) structures, with a shared spin–orbit shift and, unless the value is vertical, zero-point energy. A member may never have been made. Each ion has the lowest form that any start reached. Other isomers weren't searched for, and may lie lower. The check that follows covers only the members that are marked as within it. On 16 measured thresholds of dissociative ionisation (of halomethanes, three hydrides and three carbonyls), ωB97M-V is off by a mean of 0.25 eV (2.1%), which passes the limit of 3% that was set beforehand, as do its trends."], "members": [{"member": "e⁻ + SiHFI2 → SiHI2⁺ + F + 2 e⁻ (X = F)", "ωB97M-V": 13.68, "PBE0-D3(BJ)": 13.49, "r²SCAN-D4": 13.62, "B2GP-PLYP-D3(BJ)": 13.55, "CCSD(T)": 13.67}, {"member": "e⁻ + SiHClI2 → SiHI2⁺ + Cl + 2 e⁻ (X = Cl)", "ωB97M-V": 11.87, "PBE0-D3(BJ)": 11.81, "r²SCAN-D4": 11.81, "B2GP-PLYP-D3(BJ)": 11.71, "CCSD(T)": 11.78}, {"member": "e⁻ + SiHBrI2 → SiHI2⁺ + Br + 2 e⁻ (X = Br)", "ωB97M-V": 11.07, "PBE0-D3(BJ)": 11.13, "r²SCAN-D4": 11.13, "B2GP-PLYP-D3(BJ)": 11.01, "CCSD(T)": 11.05}], "agreement": {"margin": 0.05, "all methods": {"on_each_member's_sign": {"agree": 3, "disagree": 0}, "on_each_pair's_order": {"agree": 3, "disagree": 0}}, "PBE0-D3(BJ) against ωB97M-V": {"on_each_member's_sign": {"agree": 3, "disagree": 0}, "on_each_pair's_order": {"agree": 3, "disagree": 0}, "mean_difference": -0.0633, "mean_absolute_difference_as_percent_of_the_mean_size": 0.8, "mean_absolute_difference_in_changes_between_members_as_percent_of_their_mean_size": 9.6}, "r²SCAN-D4 against ωB97M-V": {"on_each_member's_sign": {"agree": 3, "disagree": 0}, "on_each_pair's_order": {"agree": 3, "disagree": 0}, "mean_difference": -0.02, "mean_absolute_difference_as_percent_of_the_mean_size": 0.5, "mean_absolute_difference_in_changes_between_members_as_percent_of_their_mean_size": 4.6}, "B2GP-PLYP-D3(BJ) against ωB97M-V": {"on_each_member's_sign": {"agree": 3, "disagree": 0}, "on_each_pair's_order": {"agree": 3, "disagree": 0}, "mean_difference": -0.117, "mean_absolute_difference_as_percent_of_the_mean_size": 1.0, "mean_absolute_difference_in_changes_between_members_as_percent_of_their_mean_size": 3.8}, "CCSD(T) against ωB97M-V": {"on_each_member's_sign": {"agree": 3, "disagree": 0}, "on_each_pair's_order": {"agree": 3, "disagree": 0}, "mean_difference": -0.04, "mean_absolute_difference_as_percent_of_the_mean_size": 0.3, "mean_absolute_difference_in_changes_between_members_as_percent_of_their_mean_size": 3.1}}}, {"quantity": "the threshold at 0 K of dissociative attachment, with the electron on what remains, in eV", "methods_and_checks": ["A threshold is the least energy that an electron has to bring for the parts at rest, with no barrier or resonance calculated, and a negative one means that the step gives out energy. Single points in PySCF, in a triple-zeta basis with diffuse functions (quadruple zeta for CCSD(T)), on ωB97X-D3(BJ) structures, with a shared spin–orbit shift and, unless the value is vertical, zero-point energy. A member may never have been made. Each ion has the lowest form that any start reached. Other isomers weren't searched for, and may lie lower. Thresholds of attachment aren't checked against measurements."], "members": [{"member": "e⁻ + SiHFI2 → SiHI2⁻ + F (X = F)", "ωB97M-V": 3.46, "PBE0-D3(BJ)": 3.37, "r²SCAN-D4": 3.55, "B2GP-PLYP-D3(BJ)": 3.54, "CCSD(T)": 3.53}, {"member": "e⁻ + SiHClI2 → SiHI2⁻ + Cl (X = Cl)", "ωB97M-V": 1.65, "PBE0-D3(BJ)": 1.69, "r²SCAN-D4": 1.75, "B2GP-PLYP-D3(BJ)": 1.7, "CCSD(T)": 1.64}, {"member": "e⁻ + SiHBrI2 → SiHI2⁻ + Br (X = Br)", "ωB97M-V": 0.85, "PBE0-D3(BJ)": 1.01, "r²SCAN-D4": 1.06, "B2GP-PLYP-D3(BJ)": 1.01, "CCSD(T)": 0.91}], "agreement": {"margin": 0.05, "all methods": {"on_each_member's_sign": {"agree": 3, "disagree": 0}, "on_each_pair's_order": {"agree": 3, "disagree": 0}}, "PBE0-D3(BJ) against ωB97M-V": {"on_each_member's_sign": {"agree": 3, "disagree": 0}, "on_each_pair's_order": {"agree": 3, "disagree": 0}, "mean_difference": 0.0367, "mean_absolute_difference_as_percent_of_the_mean_size": 4.9, "mean_absolute_difference_in_changes_between_members_as_percent_of_their_mean_size": 9.6}, "r²SCAN-D4 against ωB97M-V": {"on_each_member's_sign": {"agree": 3, "disagree": 0}, "on_each_pair's_order": {"agree": 3, "disagree": 0}, "mean_difference": 0.133, "mean_absolute_difference_as_percent_of_the_mean_size": 6.7, "mean_absolute_difference_in_changes_between_members_as_percent_of_their_mean_size": 4.6}, "B2GP-PLYP-D3(BJ) against ωB97M-V": {"on_each_member's_sign": {"agree": 3, "disagree": 0}, "on_each_pair's_order": {"agree": 3, "disagree": 0}, "mean_difference": 0.0967, "mean_absolute_difference_as_percent_of_the_mean_size": 4.9, "mean_absolute_difference_in_changes_between_members_as_percent_of_their_mean_size": 4.2}, "CCSD(T) against ωB97M-V": {"on_each_member's_sign": {"agree": 3, "disagree": 0}, "on_each_pair's_order": {"agree": 3, "disagree": 0}, "mean_difference": 0.04, "mean_absolute_difference_as_percent_of_the_mean_size": 2.3, "mean_absolute_difference_in_changes_between_members_as_percent_of_their_mean_size": 3.1}}}]}